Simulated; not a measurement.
{"formula": "HfMo2O8", "space_group": "P-31c", "property": "point defect", "of": {"defect": "F on O's site", "site": ["O", "12i", 0.0514, 0.3643, 0.8001]}, "method": {"name": "r²SCAN+rVV10 supercell at one k-point, searched from several starting structures in PBEsol, relaxed in VASP, given its energies by single points in our DFT code, corrected for its size, and set against HSE06's band edges", "program": "VASP 6.6.1 for the supercells' structures, with our DFT code for their energies, our DFT code for the band edges and the permittivity, and pydefect 0.10.1 for the correction", "known_error": "Twenty donors' levels were 0.15 eV from measured ones on average, but the seven deeper than 0.1 eV were 0.4 off and the worst 1.4; formation energies were 0.5 eV off for Schottky and Frenkel pairs, nearly all in halides, and a like calculation of neutral oxygen vacancies was 0.8 eV off. All those tests but the oxygen vacancies' had VASP's energies for the supercells, and not our DFT code's. The cells weren't relaxed again in our DFT code, which would usually change the energies only slightly. A capture's relaxation and emission peak are more sensitive to that."}, "notes": ["Charges from +1 to −3 were calculated, in a supercell of 66 atoms whose images lie 10.1 Å apart. There, at one mean-value k-point, away from Γ, VASP relaxed 20 defect structures with PBEsol, and then, with r²SCAN+rVV10, the best at each charge that the defect held. A relaxation stops, often at its first step in the second functional, once it is predicted to gain under 4 meV more in the first or 8 meV in the second, and that gain is counted. One that runs out of steps may have up to 50 meV left. The size correction (after Kumagai and Oba) uses a static permittivity of 7.2 to 13.3 by axis. Of three sites it is on the one that is lowest at a charge of +1, by 0.15 and 0.28 eV in PBEsol. Its other charges were started only there, and on another site its levels may differ. Of the four sites that O has, only three were calculated.", "Each charge's spin was chosen at a k-point that splits degenerate levels, and in PBEsol unless another came close there, so a higher one may be the true one. Only the nearest neighbours are listed, so longer bonds may be left out. In such a compound of Mo, HSE06's gap may be too wide as well as too narrow, and the levels' depths err with it. The edges' error also passes into the formation energies of charged states, and of those with a shallow or localised carrier.", "The remaining notes are on the crystal's structure and ground state.", "A real form can lie above another if it is made at high pressure or temperature. DFT can also misrank two forms, as r²SCAN puts rutile above anatase, and hcp Co above bcc.", "In a wide-gap oxide of Ti, V, Nb, Ta, Mo or W, the gap in r²SCAN+rVV10 is typically 0 to 15% below the measured edge of absorption, by our tests."], "caution": "Some of these results are doubtful; see the notes after them.", "structure": {"cell": {"a": 10.069, "c": 11.401}, "sites": [["Hf", "2b", 0, 0, 0], ["Hf", "4f", "1/3", "2/3", 0.0296], ["Mo", "12i", 0.0166, 0.3429, 0.6529], ["O", "12i", 0.0052, 0.1693, 0.1047], ["O", "12i", 0.0514, 0.3643, 0.8001], ["O", "12i", 0.1634, 0.4966, 0.1307], ["O", "12i", 0.1618, 0.5008, 0.5721]], "relaxed_in": "r²SCAN+rVV10", "starting_structure": "a calculated one from the Materials Project"}, "values": {"host_band_gap_eV": 4.67, "stable_charges": [1, 0], "further_charges_may_be_stable": true, "transition_levels": [{"charges": "+1/0", "above_valence_band_eV": 3.78, "below_conduction_band_eV": 0.89}], "formation_energy_with_fermi_level_at_valence_band_top_eV": {"+1": -2.51, "0": 1.27}, "formation_energy_with_fermi_level_in_mid_gap_eV": -0.18, "growth_for_these_energies": {"favours_the_defect": "most", "chemical_potentials_from_elements_at_0_K_eV": {"F": -3.08, "O": -1.66}, "in_equilibrium_with": ["the phases into which the crystal would decompose, in its place", "solid HfO₂ from the Materials Project", "solid MoO₃", "solid HfF₄ (structure by analogy)", "solid Mo₈O₂₃ from the Materials Project"]}, "unpaired_electrons": {"+1": 0, "0": 1}, "capture_of_a_carrier": {"charge_before": 0, "captures": "hole", "zero_phonon_line_eV": 3.78, "relaxation_energy_eV": null, "mean_phonon_energy_meV": null, "huang_rhys_factor": null, "classical_barrier_to_nonradiative_capture_eV": null, "emission_peak_if_radiative_eV": null, "emission_width_at_300_K_eV": null}}, "ground_state": {"method": "r²SCAN+rVV10", "program": "our DFT code", "energy_above_hull_meV_per_atom": 22, "magnetic_order": "none"}, "notes_on_the_results": {"notes": ["Aligned by the mean electrostatic potential, HSE06's valence-band top lies 0.67 eV below r²SCAN+rVV10's, and its conduction-band bottom 0.38 eV above r²SCAN+rVV10's, whose gap is 3.62 eV with the supercell's settings. These values leave out spin–orbit coupling, which narrows the ground state's gap by 0.07 eV. Unless it is said below, a deep level stays put while those edges move, so its depth changes by that edge's shift.", "The formation energies and levels are from single points in our DFT code with r²SCAN+rVV10, at the same k-point, on the structures that VASP relaxed: the perfect cell's and the defect's at charges of +1, 0, −1, −2 and −3. The elements' energies are our DFT code's too, as the chemical potentials are. The structures, the spins, the orbitals that decide which states count and the relaxation that follows a capture are VASP's. So are r²SCAN's own gap and band edges above, and the energy by which the perfect crystal traps a carrier, which therefore compares only roughly with the energies here.", "It isn't clear whether one of its orbitals shifts with a band edge from r²SCAN to HSE06, which leaves its level (−1/−2) unsettled.", "At a charge of +1, it has 1 Mo at 1.88 Å, where O had 1 Mo at 1.71 Å, and lies 0.3 Å off the site. At a charge of 0, with one unpaired electron and 73% of the atoms' spin on one Mo, it has 1 Mo at 1.92 Å, where O had 1 Mo at 1.71 Å, and lies 0.3 Å off the site. At a charge of −1, with two unpaired electrons and 57% of the atoms' spin on one Mo, it has 1 Mo at 1.93 Å, where O had 1 Mo at 1.71 Å, and lies 0.4 Å off the site. At a charge of −2, with one unpaired electron and 50% of the atoms' spin on one Mo, it has 1 Mo at 1.93 Å, where O had 1 Mo at 1.71 Å, and lies 0.4 Å off the site.", "These energies put the crystal 19 meV per atom above its competing phases of other formulas, which is within the functional's error, so it is taken as level with them, which narrows the chemical potentials' range or fixes them.", "At a charge of 0 the defect can capture a hole from the valence-band top, which frees 3.78 eV. The energy that the atoms then give to phonons is too sensitive to the small forces that were left on the initial structure, so it isn't given, and nor is what follows from it. Any error in HSE06's gap passes into these energies. The hole is taken from its band's edge, though by this method it first traps itself in this crystal, by 0.95 eV, which would lower the zero-phonon line by as much.", "A charge more negative than −1 would be unusual for this defect, and isn't counted. Its last electrons may be trapped on the host's atoms beside it. At a charge of −1, but for the move of the conduction-band bottom to HSE06's, electrons are bound hardly more deeply than in the perfect crystal, if at all, and may lie on the host. So that charge isn't counted. Whether a charge more negative than 0 is stable isn't known, since that turns on an energy that this method can't give.", "These numbers aren't settled, and are only for information. With the Fermi level at the valence-band top, the formation energy came out at 5.57 eV at a charge of −1, 10.06 eV at −2 and 15.35 eV at −3. Counted from the valence-band top, the runs put the level (0/−1) at 4.30 eV and the level (−1/−2) at 4.50 eV.", "F₂ and O₂ are taken as no richer than at 1000 K and 1 bar, and all else is at 0 K. With the Fermi level less than 2.51 eV above the valence-band top its energy is below zero, so it would form until it had pushed the Fermi level back.", "The remaining notes are on the crystal's structure and ground state.", "The crystal lies 22 meV per atom above another structure of this formula, one from the Materials Project in space group C2/c."]}, "run_times": {"this_property": ["Our DFT code, r²SCAN single point (66 atoms, 12 k-points): 25 s on 4 vCPUs (AMD EPYC).", "Our DFT code, r²SCAN single point (66 atoms, 4×4×4 k-mesh): 26 s on 16 vCPUs (AMD EPYC).", "Our DFT code, r²SCAN single point with band energies, 3 runs (66 atoms): from 20 s (12 k-points, bands at 10 k-points) to 33 s (12 k-points, bands at 13 k-points) on 16 vCPUs (AMD EPYC), summing to 75 s.", "Our DFT code, HSE06 single point with band energies (66 atoms, 2×2×2 k-mesh, bands at 1 k-point): 5.0 min on 32 vCPUs (AMD EPYC).", "Our DFT code, r²SCAN DFPT Γ-point phonons, permittivity and Born charges with their ground state (66 atoms, 12 k-points, further k-points of its own for the field's response): 7.9 min on 16 vCPUs (AMD EPYC).", "pydefect, finite-size charge corrections, 25 runs: 2 to 4 s each on 4 vCPUs (AMD EPYC), summing to 70 s.", "Our DFT code, r²SCAN+rVV10 single point, 6 runs (66 atoms, 1 k-point): from 30 s to 2.7 min (spin-polarised, charged cell) on 4 vCPUs (Intel Xeon), summing to 8.6 min.", "Our DFT code, r²SCAN+rVV10 single point with band energies (66 atoms, 3×3×3 k-mesh, bands at 4 k-points): 76 s on 4 vCPUs (Intel Xeon).", "Its runs, timed or not, include those on the perfect crystal, and any on an element, but not those behind its hull of competing phases."]}}